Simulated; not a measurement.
{"property": "binding energies and charge levels of a defect pair", "host": "4H-SiC", "formula": "SiC", "space_group": "P6_3mc", "defect": "Cl on a site of C next to Ga on a site of Si", "symbol": "Cl_C–Ga_Si", "method": "The defects' values and the gaps are calculated by DFT, and not measured. The main ones are the hybrid HSE06's, with r²SCAN's beside them where those were obtained. The program is the DFT code, a plane-wave PAW code, at 420 eV, with one mean-value k-point in each supercell. In every functional the cell is held at r²SCAN's lattice, and the host's sites and the distances between them are r²SCAN's. At each charge r²SCAN relaxed many starts in the small cell (sites, bonds made or broken, spins and random moves), and the best of those in the main cell. HSE06 then relaxed the best few at the charges that might be stable, with further starts where a carrier might settle on one atom. In the main cell the lowest states' energies add r²SCAN's change from that k-point to a 2×2×2 mesh. Charged cells have Kumagai and Oba's correction (Phys. Rev. B 89, 195205), by our own code, with the static permittivity. Band edges are the perfect crystal's in the same functional, a hybrid's from a coarse mesh plus r²SCAN's change to a fine one, and they aren't shifted to the measured gap. As a check of the size, r²SCAN's lowest structures were relaxed again in the large cell. There is no spin–orbit coupling, dispersion term or vibrational energy. Each run's spin is collinear and fixed. Open shells with no net spin were tried only on dangling bonds in a covalent crystal, or where some moments had turned over by themselves. Holes on separate anions were mostly tried only with parallel spins, so their net spin is undecided.", "known_error": "Against 60 measured levels of pairs, most of them in Si and none a deep one in an oxide, this method's HSE06 missed by 0.09 eV on average and by at most 0.42, so close levels or spins may be in the wrong order, and 14 of the 60 came out metastable or at or beyond a band's edge. Against 18 measured binding energies HSE06 missed by 0.21 eV on average and by at most 0.74, nearly always binding too strongly. Other functionals' values weren't checked against measurements. Levels in wide-gap oxides and nitrides are probably less sure, since they move with the share of exact exchange. The large cell moved about 95% of r²SCAN's levels and bindings by 0.09 eV or less, though it tends to move a layered host's further. Searching 61 defects again, with three times the random moves, found a lower state in HSE06 for 5 of them, by 0.2 to 0.5 eV, and at 7 of 183 stable charges.", "definitions": "The two parts are nearest neighbours of their kinds of site, and an interstitial lies beside its partner or on an atom beside it. A binding energy is the separate parts' energy less the pair's, so it's positive where they attract. At a fixed charge the parts share it in the cheapest way that their counted states allow, which may leave a hole (h⁺) or an electron (e⁻) to the crystal. At a given Fermi level each has its own stable charge, and electrons come and go at that level. A neutral defect is the lowest of its neutral state and its charged ones with their carriers given to the crystal, at the band's edge or self-trapped. Each charge has the lowest sites, shape and spin that were found for it, so a level may join states on unlike sites. Levels are thermodynamic. Stable charges, structures and unlabelled values are HSE06's. A level at or just beyond an edge is of a localised state, and may lie inside the real gap, above all where HSE06's is too narrow. Another functional's values are for the same charges, from its own valence band, and may lie outside its own gap. They're left out where no such state was obtained in it, or its lowest isn't counted. A state isn't counted if a carrier has over 30% of its weight spread on the far half of the atoms, so shallow, hydrogen-like levels are missing, and such a donor or acceptor shows as charged across the gap. Nor is one in which the host breaks down at an extreme charge, by joining its anions with more holes than the parts bring or by further atoms leaving their sites, though most that have a milder charge's shape do count, as do most pairs with v_O at +2. Such states weren't searched in full. A state's energy is its cell's less the perfect cell's, with its electrons exchanged at the valence band's top and no reservoir for its atoms. Its nearest atoms are in Å from its middle. An atom's moment is the spin in its share of the cell, which can be a neighbour's dangling bond's. A small v is a vacancy.", "notes_with_values_in_HSE06_unless_they_name_another_method": ["Some of these results are doubtful; see the notes after them."], "band_gap_eV": {"HSE06": 3.14, "r2SCAN": 2.6}, "binding_energies": {"at_fixed_charge": [{"reaction": "Cl_C(+3) + Ga_Si(-1) → Cl_C–Ga_Si(+2)", "binding_eV": {"HSE06": 2.09, "r2SCAN": 2.07, "r2SCAN_in_the_large_cell": 2.05}}, {"reaction": "Cl_C(+2) + Ga_Si(-1) → Cl_C–Ga_Si(+1)", "binding_eV": {"HSE06": 1.69, "r2SCAN": 1.68, "r2SCAN_in_the_large_cell": 1.67}}, {"reaction": "Cl_C(+1) + Ga_Si(-1) → Cl_C–Ga_Si(0)", "binding_eV": {"HSE06": 1.37, "r2SCAN": 1.36, "r2SCAN_in_the_large_cell": 1.38}}, {"reaction": "Cl_C(0) + Ga_Si(-1) → Cl_C–Ga_Si(-1)", "binding_eV": {"HSE06": 0.89, "r2SCAN": 0.89, "r2SCAN_in_the_large_cell": 0.91}}, {"reaction": "Cl_C(-1) + Ga_Si(-1) → Cl_C–Ga_Si(-2)", "binding_eV": {"HSE06": 0.6, "r2SCAN": 0.59, "r2SCAN_in_the_large_cell": 0.65}}], "by_fermi_level_in_HSE06": [{"fermi_level": "the valence band's top", "reaction": "Cl_C(+3) + Ga_Si(0) + e⁻ → Cl_C–Ga_Si(+2)", "binding_eV": {"HSE06": 1.86}}, {"fermi_level": "mid-gap", "reaction": "Cl_C(+3) + Ga_Si(-1) → Cl_C–Ga_Si(+2)", "binding_eV": {"HSE06": 2.09}}, {"fermi_level": "the conduction band's bottom", "reaction": "Cl_C(-1) + Ga_Si(-1) → Cl_C–Ga_Si(-2)", "binding_eV": {"HSE06": 0.6}}], "between_neutral_defects_in_HSE06": {"binding_eV": {"HSE06": 3.66}, "with_their_carriers_in_the_crystal": []}, "further_apart_in_r2SCAN": {"charge": 2, "about": "Some pairings beyond nearest neighbours, on the nearest pair's kinds of site, each relaxed once at its spin, with no search. A negative energy means that it's bound more strongly.", "pairings": [{"sites_apart_Å": 3.61, "energy_above_the_nearest_pair_eV": {"r2SCAN": 0.88}}]}}, "stable_charges_in_HSE06": [2, 1, 0, -1, -2], "charge_transition_levels": [{"transition": "(+2/+1)", "above_valence_band_eV": {"HSE06": 2.23, "r2SCAN": 1.72, "r2SCAN_in_the_large_cell": 1.7}, "below_conduction_band_in_HSE06_eV": 0.91}, {"transition": "(+1/0)", "above_valence_band_eV": {"HSE06": 2.5, "r2SCAN": 2.08, "r2SCAN_in_the_large_cell": 2.06}, "below_conduction_band_in_HSE06_eV": 0.64}, {"transition": "(0/-1)", "above_valence_band_eV": {"HSE06": 3.0, "r2SCAN": 2.51, "r2SCAN_in_the_large_cell": 2.49}, "below_conduction_band_in_HSE06_eV": 0.14}, {"transition": "(-1/-2)", "above_valence_band_eV": {"HSE06": 3.1, "r2SCAN": 2.7, "r2SCAN_in_the_large_cell": 2.66}, "below_conduction_band_in_HSE06_eV": 0.04}], "parts_alone": {"Cl_C": {"stable_charges_in_HSE06": [3, 2, 1, 0, -1], "charge_transition_levels": [{"transition": "(+3/+2)", "above_valence_band_eV": {"HSE06": 1.83, "r2SCAN": 1.32, "r2SCAN_in_the_large_cell": 1.33}, "below_conduction_band_in_HSE06_eV": 1.31}, {"transition": "(+2/+1)", "above_valence_band_eV": {"HSE06": 2.19, "r2SCAN": 1.77, "r2SCAN_in_the_large_cell": 1.77}, "below_conduction_band_in_HSE06_eV": 0.95}, {"transition": "(+1/0)", "above_valence_band_eV": {"HSE06": 2.52, "r2SCAN": 2.04, "r2SCAN_in_the_large_cell": 2.02}, "below_conduction_band_in_HSE06_eV": 0.62}, {"transition": "(0/-1)", "above_valence_band_eV": {"HSE06": 2.81, "r2SCAN": 2.4, "r2SCAN_in_the_large_cell": 2.4}, "below_conduction_band_in_HSE06_eV": 0.33}]}, "Ga_Si": {"stable_charges_in_HSE06": [0, -1], "charge_transition_levels": [{"transition": "(0/-1)", "above_valence_band_eV": {"HSE06": 0.23, "r2SCAN": 0.11}, "below_conduction_band_in_HSE06_eV": 2.91}]}}, "states": [{"method": "HSE06, with r²SCAN's change to the finer mesh in its energy", "charge": 2, "stable_for_fermi_levels_eV": [0.0, 2.23], "net_spin_μB": 0, "structure": "One Cl lies on a 4-fold site of C, with 3 Si at 2.25 to 2.32 Å and 1 Ga at 2.37 Å. One Ga lies 0.41 Å from a 4-fold site of Si, with 3 C at 1.93 Å and 1 Cl at 2.37 Å. Those two atoms are 2.37 Å apart.", "energy_eV": {"HSE06": -3974.749}, "of_which_Kumagai_Oba_correction_eV": 0.836, "nearest_atoms": ["Cl 0.00 -1.11 -0.42", "Ga 0.00 1.11 0.42", "C 1.66 1.68 -0.40", "C -1.65 1.68 -0.40", "C 0.00 0.73 2.32", "Si -1.84 -2.11 0.40", "Si 1.84 -2.10 0.40", "Si 0.00 -1.05 -2.74"], "next_state_found": {"method": "HSE06, with r²SCAN's change to the finer mesh in its energy", "higher_by_eV": {"HSE06": 0.09}, "net_spin_μB": 0, "structure": "One Cl lies on a 4-fold site of C, with 3 Si at 2.25 Å and 1 Ga at 2.38 Å. One Ga lies 0.42 Å from a 4-fold site of Si, with 3 C at 1.93 Å and 1 Cl at 2.38 Å. Those two atoms are 2.38 Å apart."}}, {"method": "HSE06, with r²SCAN's change to the finer mesh in its energy", "charge": 1, "stable_for_fermi_levels_eV": [2.23, 2.5], "net_spin_μB": 1, "structure": "One Ga lies 0.38 Å from a 4-fold site of Si, with 3 C at 1.93 Å and 1 Cl at 2.36 Å. One Cl lies on a 4-fold site of C, with 3 Si at 2.22 to 2.47 Å and 1 Ga at 2.36 Å. Those two atoms are 2.36 Å apart. Its largest moments, in μB, are 0.31 on Si.", "energy_eV": {"HSE06": -3972.523}, "of_which_Kumagai_Oba_correction_eV": 0.278, "nearest_atoms": ["Ga 0.00 0.00 -1.18", "Cl 0.00 0.00 1.18", "C 0.00 -1.90 -1.48", "C -1.65 0.95 -1.48", "C 1.65 0.96 -1.48", "Si 1.83 1.06 1.84", "Si -1.83 1.06 1.84", "Si 0.00 -2.35 1.93"]}, {"method": "HSE06, with r²SCAN's change to the finer mesh in its energy", "charge": 0, "stable_for_fermi_levels_eV": [2.5, 3.0], "net_spin_μB": 0, "structure": "One Ga lies 0.36 Å from a 4-fold site of Si, with 3 C at 1.93 Å and 1 Cl at 2.35 Å. One Cl lies on a 4-fold site of C, with 3 Si at 2.21 to 2.58 Å and 1 Ga at 2.35 Å. Those two atoms are 2.35 Å apart. Of the host's other atoms, these have drawn together: Si–Si from 3.08 to 2.50 Å, Si–Si from 3.08 to 2.48 Å and Si–Si from 3.08 to 2.48 Å.", "energy_eV": {"HSE06": -3970.019}, "of_which_Kumagai_Oba_correction_eV": 0, "nearest_atoms": ["Ga 0.00 0.00 -1.18", "Cl 0.00 0.00 1.18", "C 0.00 -1.90 -1.50", "C -1.65 0.96 -1.50", "C 1.65 0.96 -1.49", "Si 1.82 1.06 1.81", "Si -1.82 1.07 1.82", "Si 0.00 -2.47 1.96"], "next_state_found": {"method": "HSE06, with r²SCAN's change to the finer mesh in its energy", "higher_by_eV": {"HSE06": 0.17}, "net_spin_μB": 0, "structure": "One Cl lies on a 4-fold site of C, with 3 Si at 2.20 to 2.62 Å and 1 Ga at 2.35 Å. One Ga lies 0.37 Å from a 4-fold site of Si, with 3 C at 1.93 to 1.94 Å and 1 Cl at 2.35 Å. Those two atoms are 2.35 Å apart. Of the host's other atoms, these have drawn together: Si–Si from 3.08 to 2.45 Å and Si–Si from 3.08 to 2.43 Å."}}, {"method": "HSE06, with r²SCAN's change to the finer mesh in its energy", "charge": -1, "stable_for_fermi_levels_eV": [3.0, 3.1], "net_spin_μB": 1, "structure": "One Ga lies 0.32 Å from a 4-fold site of Si, with 3 C at 1.93 to 1.94 Å and 1 Cl at 2.32 Å. One Cl lies on a 4-fold site of C, with 3 Si at 2.15 to 2.59 Å and 1 Ga at 2.32 Å. Those two atoms are 2.32 Å apart. Of the host's other atoms, these have drawn together: Si–Si from 3.08 to 2.49 Å, Si–Si from 3.08 to 2.48 Å and Si–Si from 3.08 to 2.48 Å. Its largest moments, in μB, are 0.30 on Si.", "energy_eV": {"HSE06": -3967.024}, "of_which_Kumagai_Oba_correction_eV": 0.013, "nearest_atoms": ["Ga 0.00 0.00 -1.16", "Cl 0.00 0.00 1.16", "C 0.00 -1.90 -1.52", "C 1.65 0.95 -1.51", "C -1.65 0.95 -1.52", "Si -1.79 1.03 1.78", "Si 2.02 1.17 1.88", "Si 0.00 -2.47 1.93"], "next_state_found": {"method": "HSE06, with r²SCAN's change to the finer mesh in its energy", "higher_by_eV": {"HSE06": 0.13}, "net_spin_μB": 1, "structure": "One Ga lies 0.31 Å from a 4-fold site of Si, with 3 C at 1.94 Å and 1 Cl at 2.31 Å. One Cl lies on a 4-fold site of C, with 1 Ga at 2.31 Å, 3 Si at 2.39 to 2.41 Å and 4 C at 3.02 to 3.08 Å. Those two atoms are 2.31 Å apart. Its largest moments, in μB, are 0.30 on Si, 0.28 on Si and -0.27 on Si."}}, {"method": "HSE06, with r²SCAN's change to the finer mesh in its energy", "charge": -2, "stable_for_fermi_levels_eV": [3.1, 3.14], "net_spin_μB": 0, "structure": "One Cl lies on a 4-fold site of C, with 3 Si at 2.13 to 2.60 Å and 1 Ga at 2.30 Å. One Ga lies 0.32 Å from a 4-fold site of Si, with 3 C at 1.94 Å and 1 Cl at 2.30 Å. Those two atoms are 2.30 Å apart. Of the host's other atoms, these have drawn together: Si–Si from 3.08 to 2.49 Å, Si–Si from 3.08 to 2.49 Å, Si–Si from 3.08 to 2.50 Å, Si–Si from 3.08 to 2.48 Å and Si–Si from 3.08 to 2.48 Å, and 1 more pairs.", "energy_eV": {"HSE06": -3963.923}, "of_which_Kumagai_Oba_correction_eV": 0.284, "nearest_atoms": ["Cl -0.94 -0.54 -0.38", "Ga 0.94 0.54 0.38", "C 2.34 -0.56 -0.39", "C 0.69 2.30 -0.39", "C 0.70 0.40 2.30", "Si -2.62 0.53 0.37", "Si -0.85 -2.95 0.53", "Si -0.84 -0.50 -2.97"]}, {"method": "HSE06, with r²SCAN's change to the finer mesh in its energy", "charge": -3, "stable_for_fermi_levels_eV": null, "net_spin_μB": 1, "structure": "One Cl lies on a 4-fold site of C, with 1 Ga at 2.27 Å and 3 Si at 2.31 to 2.57 Å. One Ga lies on a 4-fold site of Si, with 3 C at 1.94 to 1.95 Å and 1 Cl at 2.27 Å. Those two atoms are 2.27 Å apart. Of the host's other atoms, these have drawn together: Si–Si from 3.08 to 2.48 Å, Si–Si from 3.08 to 2.50 Å, Si–Si from 3.08 to 2.49 Å, Si–Si from 3.08 to 2.50 Å and Si–Si from 3.08 to 2.49 Å, and 1 more pairs. Its largest moments, in μB, are 0.27 on Si.", "energy_eV": {"HSE06": -3960.146}, "of_which_Kumagai_Oba_correction_eV": 0.854}], "search": {"charges_tried": [-4, -3, -2, -1, 0, 1, 2, 3, 4], "r2SCAN_relaxations_in_the_small_cell": 465, "r2SCAN_relaxations_in_the_main_cell": 47, "HSE06_relaxations": 18}, "host_crystal": {"lattice": "relaxed in r²SCAN", "primitive_cell_Å": ["3.0775 0.0000 0.0000", "-1.5388 2.6652 0.0000", "0.0000 0.0000 10.0765"], "atoms_Å": ["Si 0.0000 0.0000 10.0762", "Si 0.0000 0.0000 5.0380", "Si 0.0000 1.7768 2.5194", "Si 1.5388 0.8884 7.5577", "C 0.0000 0.0000 1.8885", "C 0.0000 0.0000 6.9268", "C 0.0000 1.7768 4.4143", "C 1.5388 0.8884 9.4526"], "static_permittivity_in_r2SCAN_xx_yy_zz": [9.7, 9.7, 10.4], "supercells": {"small": {"atoms": 96, "nearest_image_Å": 10.7}, "main": {"atoms": 160, "nearest_image_Å": 12.3, "matrix": [[0, 4, 0], [2, -1, -1], [-5, -2, 0]], "k_point": [0.188, 0.145, 0.25]}, "large": {"atoms": 320, "nearest_image_Å": 15.9}}}, "notes_on_the_results": {"notes_with_values_in_HSE06_unless_they_name_another_method": ["Cl_C(+1) has another spin within 0.1 eV, so its spin is undecided."]}, "run_times": ["search of many r²SCAN relaxations, four at a time, in the small cell, 14 runs (96 atoms): 349 to 1,176 s each on 16 vCPUs (AMD EPYC).", "r²SCAN relaxation, in the main cell, 49 runs: 21 to 135 s each on 8 vCPUs (AMD EPYC, Intel Xeon).", "HSE06 band edges, in the primitive cell (8 atoms): 8 s on 32 vCPUs (AMD EPYC).", "r²SCAN band edges, in the primitive cell, 2 runs (8 atoms): 6 to 10 s each on 32 vCPUs (AMD EPYC).", "HSE06 relaxation, in the main cell, 19 runs: 5 to 11 s each on one H100.", "r²SCAN single point, in the main cell on 2×2×2 k-points, 27 runs: 27 to 121 s each on 16 vCPUs (AMD EPYC, Intel Xeon).", "r²SCAN single point, in the main cell, 11 runs: 22 to 48 s each on 8 vCPUs (AMD EPYC, Intel Xeon).", "r²SCAN relaxation, in the large cell: 31 s on 32 vCPUs (AMD EPYC).", "r²SCAN relaxation, in the large cell, 5 runs: 5 to 8 s each on one H100."]}